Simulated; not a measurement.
{"formula": "MgPd12Ag3", "space_group": "P4/mmm", "property": "electric field gradients and quadrupole couplings", "method": {"name": "r²SCAN", "program": "our DFT code", "known_error": "In our tests on 74 crystals, 83 quadrupole couplings of various elements lay typically 10% from the measured ones, and within 25% four times in five, though small ones can be far off."}, "notes": ["The gradients are for atoms at rest. Vzz is the tensor's principal value of largest size. A coupling is the size of eQVzz/h, for the isotope's tabulated quadrupole moment Q (Stone, IAEA, INDC(NDS)-0833, 2021). A site's number counts its element's sites in the structure's order."], "caution": "Some of these results are doubtful; see the notes after them.", "values": {"sites": {"Mg": {"Vzz_1e21_V_per_m2": -0.09, "asymmetry": 0.0, "Vzz_axis": "along c", "isotope": "25Mg", "quadrupole_coupling_size_MHz": 0.451, "highest_NQR_line_MHz": 0.135}, "Pd1": {"Vzz_1e21_V_per_m2": -2.33, "asymmetry": 0.0, "isotope": "105Pd", "quadrupole_coupling_size_MHz": 37.2, "highest_NQR_line_MHz": 11.2}, "Pd2": {"Vzz_1e21_V_per_m2": 2.76, "asymmetry": 0.0, "isotope": "105Pd", "quadrupole_coupling_size_MHz": 44.1, "highest_NQR_line_MHz": 13.2}, "Pd3": {"Vzz_1e21_V_per_m2": 2.34, "asymmetry": 0.0, "isotope": "105Pd", "quadrupole_coupling_size_MHz": 37.3, "highest_NQR_line_MHz": 11.2}, "Pd4": {"Vzz_1e21_V_per_m2": 0.85, "asymmetry": 0.44, "isotope": "105Pd", "quadrupole_coupling_size_MHz": 13.5, "highest_NQR_line_MHz": 3.92}, "Pd5": {"Vzz_1e21_V_per_m2": 2.45, "asymmetry": 0.08, "isotope": "105Pd", "quadrupole_coupling_size_MHz": 39.1, "highest_NQR_line_MHz": 11.7}, "Ag1": {"Vzz_1e21_V_per_m2": null}, "Ag2": {"Vzz_1e21_V_per_m2": null}}}, "structure": {"cell": {"a": 3.954, "c": 15.72}, "sites": [["Mg", "1a", 0, 0, 0], ["Pd", "1c", 0.5, 0.5, 0], ["Pd", "1d", 0.5, 0.5, 0.5], ["Pd", "2h", 0.5, 0.5, 0.2486], ["Pd", "4i", 0, 0.5, 0.1227], ["Pd", "4i", 0, 0.5, 0.3745], ["Ag", "1b", 0, 0, 0.5], ["Ag", "2g", 0, 0, 0.2488]], "relaxed_in": "r²SCAN", "starting_structure": "a calculated one from the Alexandria database"}, "ground_state": {"method": "r²SCAN", "program": "our DFT code", "energy_above_hull_meV_per_atom": 19, "magnetic_order": "none"}, "notes_on_the_results": {"notes": ["In 10²¹ V/m², Vzz comes out as +0.05 (asymmetry 0.00) at Ag1 and +0.13 (asymmetry 0.00) at Ag2. That isn't given as a value, since it changes much with the k-points.", "The gradient at Pd1, Pd2, Pd3, Pd4 and Pd5 is what is left of large parts that cancel. In our repeats of gradients over 0.3 × 10²¹ V/m² that passed our other checks, our DFT code's and VASP's sizes differed by over a quarter at 3 of 36 sites of Pd and 12 of 55 of Pt.", "At Pd1, Pd2, Pd3, Pd4 and Pd5, a coarser mesh of k-points may change the gradient by up to a quarter, or by 0.04 × 10²¹ V/m² where it is small."]}, "run_times": {"this_property": ["Our DFT code, r²SCAN single point with electric field gradients (16 atoms, 768 k-points): 40 s on 16 vCPUs (Intel Xeon).", "Our DFT code, r²SCAN single point with electric field gradients (16 atoms, 392 k-points): 58 s on 4 vCPUs (Intel Xeon).", "Together these used 15 vCPU-minutes."]}}